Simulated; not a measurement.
{"formula": "MgSiO3", "space_group": "Pbca", "property": "point defect", "of": {"defect": "Li on Mg's site", "site": ["Mg", "8c", 0.143, 0.1232, 0.5128]}, "method": {"name": "DD-RSH-CAM supercell at one k-point, with the atoms held where r²SCAN left them after a search in PBEsol, and corrected for its size", "program": "VASP 6.6.1, with our DFT code for the band gap and the permittivities, and pydefect 0.10.1 for the correction", "known_error": "Four deep acceptors' levels were 0.4 to 1.2 eV deeper than measured."}, "notes": ["Only the nearest neighbours are listed, so longer bonds may be left out.", "In our tests on nine oxides of Zn, Cd or main-group metals, DD-RSH-CAM's gap was always wider than the measured one, by 0.7 eV on average. So this gap may be too wide, and levels may lie nearer one edge or both than is given.", "The remaining notes are on the crystal's structure and ground state.", "The gap in r²SCAN is typically 20 to 30% too narrow, by our tests."], "caution": "Some of these results are doubtful; see the notes after them.", "structure": {"cell": {"a": 5.174, "b": 18.238, "c": 8.811}, "sites": [["Mg", "8c", 0.1359, 0.1241, 0.1543], ["Mg", "8c", 0.143, 0.1232, 0.5128], ["Si", "8c", 0.0497, 0.7284, 0.6582], ["Si", "8c", 0.2004, 0.0265, 0.8373], ["O", "8c", 0.0327, 0.6833, 0.1596], ["O", "8c", 0.0412, 0.6889, 0.4973], ["O", "8c", 0.1062, 0.5525, 0.6939], ["O", "8c", 0.1674, 0.1969, 0.7213], ["O", "8c", 0.1882, 0.5674, 0.9827], ["O", "8c", 0.1987, 0.5623, 0.3402]], "relaxed_in": "r²SCAN", "starting_structure": "a measured one from the Crystallography Open Database"}, "values": {"host_band_gap_eV": 9.21, "stable_charges": [0, -1], "further_charges_may_be_stable": true, "transition_levels": [{"charges": "0/-1", "above_valence_band_eV": 2.96, "below_conduction_band_eV": 6.25}]}, "ground_state": {"method": "r²SCAN", "program": "our DFT code", "energy_above_hull_meV_per_atom": 0, "magnetic_order": "none"}, "notes_on_the_results": {"notes": ["Charges from +1 to −1 were calculated, in a supercell of 160 atoms whose images lie 10.2 Å apart. There, at one mean-value k-point, away from Γ, VASP relaxed seven defect structures with PBEsol, and then, with r²SCAN, the best at each charge that the defect held. A relaxation stops, often at its first step in the second functional, once it is predicted to gain under 4 meV more in the first or 8 meV in the second, and that gain is counted. One that runs out of steps may have up to 50 meV left. The size correction (after Kumagai and Oba) uses a static permittivity of 6.5 to 7.3 by axis. Of two sites it is on the one that is lowest at a charge of −1, by 0.45 eV in PBEsol. Its other charges were started only there, and on another site its levels may differ.", "VASP then ran DD-RSH-CAM on three of the defect's structures and on the perfect cell, with the atoms held. Those are the states that were stable in r²SCAN or might become so, and the hybrid hasn't tested any other charge. The valence-band top is the perfect cell's highest level, moved by r²SCAN's step from its k-point to the true top, and the gap of 9.2 eV is DD-RSH-CAM's by our DFT code. DD-RSH-CAM's share of exact exchange falls from 100% at short range to 37% at long range, which is the inverse of the crystal's electronic permittivity, and is half way between at 0.3 Å.", "As the Fermi level rises through the gap, the defect's charge goes from 0 to −1. (0/−1) lies 2.96 eV above the valence-band top and 6.25 eV below the conduction-band bottom. No positive state was found to be stable in the gap (but no starting structure put a second hole into the first one's distortion).", "Counting from the valence-band top, the study from r²SCAN's energies, in HSE06's gap of 6.8 eV, has (0/−1) at 2.05 eV. That puts (0/−1) 4.71 eV below HSE06's conduction-band bottom. That study's energy at a charge of 0 isn't plain r²SCAN's, whose self-interaction tends to spread a carrier. The trapped hole's energy is taken from its orbital, as calculated in the same structure without that carrier.", "At a charge of −1, it has 6 O at 2.02 to 2.61 Å, where Mg had 6 O at 1.99 to 2.43 Å. At a charge of 0, with one unpaired electron and 86% of the atoms' spin on one O, it has 5 O at 1.92 to 2.52 Å, where Mg had 6 O at 1.99 to 2.43 Å (of which 1 O is now 2.56 Å away).", "At a charge of 0, DD-RSH-CAM leaves a force of 1.0 eV/Å, net of any in the perfect cell, on an atom, so that state might gain up to some tenths of an eV by relaxing. With self-interaction taken out, the study in r²SCAN traps a hole 2.05 eV from the valence-band top, at a charge of 0. Methods can differ by half an eV or more on such a carrier, even on one structure.", "Another form of this crystal is 1 meV per atom lower, so this one may be unstable to a distortion that this supercell can't hold."]}, "run_times": {"this_property": ["Our DFT code, r²SCAN DFPT permittivity and Born charges with their ground state (80 atoms, 12 k-points, further k-points of its own for the field's response): 81 s on 16 vCPUs (AMD EPYC).", "Our DFT code, RPA@r²SCAN dielectric matrix at one q-point with its ground state (80 atoms, 2 k-points, 3,469 empty bands, 100 eV screening cutoff): 6.7 min on 16 vCPUs (AMD EPYC).", "Our DFT code, DD-RSH-CAM single point (80 atoms, 8 k-points): 3.1 min on 32 vCPUs (AMD EPYC).", "Our DFT code, r²SCAN single point (80 atoms, 12 k-points): 13 s on 16 vCPUs (AMD EPYC).", "Our DFT code, HSE06 single point (80 atoms, 8 k-points): 2.8 min on 32 vCPUs (AMD EPYC).", "Our DFT code, r²SCAN single point with band energies (80 atoms, 24 k-points, bands at 4 k-points): 19 s on 16 vCPUs (AMD EPYC).", "Our DFT code, r²SCAN DFPT Γ-point phonons, permittivity and Born charges with their ground state (80 atoms, 12 k-points, further k-points of its own for the field's response): 6.1 min on 16 vCPUs (AMD EPYC).", "pydefect, finite-size charge corrections, 17 runs: 2 to 6 s each on 4 vCPUs, summing to 53 s.", "Its runs, timed or not, include those on the perfect crystal, and the semilocal search for the defect's structures."]}}